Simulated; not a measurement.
{"formula": "K5AlGe8", "space_group": "R-3m", "property": "relaxed structure and formation energy", "method": {"name": "r²SCAN", "program": "dft", "known_error": "On alloys and other crystals with few anions or none in our tests, it missed measured formation enthalpies by 0.05 eV per atom and volumes by 1.5% on average. Its competing phases and elements may have used any of our builds. Put on one zero, their energies agreed within 0.13 meV per atom in nine of ten, but about one magnetic run in fifty ended in another state."}, "notes": ["A learned potential took the relaxation's first steps, and DFT finished it. No distortion of lower symmetry was looked for, except any that an order of spins or orbitals brings, so the crystal may be unstable against one.", "The hull is built from a list of measured and predicted phases of these elements, in the same method. Most of those were relaxed by a learned potential and then loosely by DFT, which in a few left the potential's cell as it was.", "A label such as K1 counts that element's sites, in the structure's order.", "The formation energy is relative to bcc K, fcc Al and diamond Ge.", "Our list of phases has no other structure of this formula, so none was compared.", "The gap in r²SCAN is typically 20 to 30% too narrow, by our tests."], "values": {"formation_energy_eV_per_atom": -0.21, "energy_above_hull_meV_per_atom": 38, "cohesive_energy_eV_per_atom": 2.99, "band_gap_eV": 1.43, "gap_is_direct": false, "least_direct_gap_eV": 1.51, "density_g_per_cm3": 3.24, "volume_Å3_per_atom": 29.39, "magnetic_order": "none", "dimensions_of_bonding": 3, "is_polar": false, "nearest_neighbours_Å": {"Ge–Ge": 2.5, "Al–Ge": 2.64, "K–Ge": 3.28, "K–K": 3.33}, "neighbours": {"K1": "12 Ge at 4.05 Å and 6 K at 4.21 Å", "K2": "4 K (1 at 3.33 and 3 at 3.85 Å), 9 Ge (3 at 3.33 and 6 at 3.75 Å) and 3 Al at 3.80 Å", "K3": "10 Ge (1 at 3.28, 6 at 3.64 and 3 at 3.81 Å) and 4 K (1 at 3.33 and 3 at 4.21 Å)", "Al": "6 Ge at 2.64 Å and 6 K at 3.80 Å", "Ge1": "3 Ge at 2.50 Å and 7 K (1 at 3.28, 3 at 3.81 and 3 at 4.05 Å)", "Ge2": "3 Ge (1 at 2.50 and 2 at 2.70 Å), 1 Al at 2.64 Å and 6 K at 3.33 to 4.05 Å [2 more Ge at 3.86 Å]"}, "lowest_mixture_of_other_formulas": [{"formula": "KGe", "space_group": "P-43n", "share_of_atoms": 0.545, "formation_energy_eV_per_atom": -0.29, "structure_is_from": "the Materials Project"}, {"formula": "K4Al3Ge20", "space_group": "Pm-3n", "share_of_atoms": 0.362, "formation_energy_eV_per_atom": -0.177, "structure_is_by_analogy": true}, {"formula": "KAlGe", "space_group": "P4/nmm", "share_of_atoms": 0.094, "formation_energy_eV_per_atom": -0.278, "structure_is_by_analogy": true}], "energy_above_that_mixture_meV_per_atom": 38}, "structure": {"cell": {"a": 6.562, "c": 33.096}, "sites": [["K", "3a", 0, 0, 0], ["K", "6c", 0, 0, 0.1771], ["K", "6c", 0, 0, 0.2776], ["Al", "3b", 0, 0, 0.5], ["Ge", "6c", 0, 0, 0.3767], ["Ge", "18h", 0.1371, 0.8629, 0.5644]], "relaxed_in": "r²SCAN", "before_relaxation": {"source": "a guess, made by putting other elements into a structure that a learned potential had relaxed, and scaling its cell", "space_group": "R-3m", "cell": {"a": 6.542, "c": 34.197}, "sites": [["K", "3a", 0, 0, 0], ["K", "6c", 0, 0, 0.1808], ["K", "6c", 0, 0, 0.2788], ["Al", "3b", 0, 0, 0.5], ["Ge", "6c", 0, 0, 0.3745], ["Ge", "18h", 0.1498, 0.8502, 0.5617]]}}, "notes_on_the_results": {"notes": ["No moments survive from a start with parallel spins.", "The band gap is indirect, from the zone-boundary point k = (0, 0.5, 1) to the zone-boundary point k = (0.5, 0, 0.5). At their nearest, the two edges' k-points lie 0.28 Å⁻¹ apart. The least direct gap lies at the zone-boundary point k = (0.5, 0, 0.5). Here k is in the reciprocal axes of the conventional cell."]}, "run_times": {"relaxation_and_ground_state": ["The learned potential PET-MAD, first guess at the structure, which DFT may not use (14 atoms): 18 s on 4 vCPUs (AMD EPYC).", "r²SCAN single point, 2 runs (14 atoms): 13 s (36 k-points, spin-polarised) and 14 s (108 k-points) on 4 vCPUs (Intel Xeon).", "r²SCAN relaxation (14 atoms, 36 k-points, 8 steps): 20 s on 4 vCPUs (Intel Xeon).", "r²SCAN single point with band energies (14 atoms, 36 k-points, bands at 40 k-points): 11 s on 16 vCPUs (Intel Xeon).", "r²SCAN single point with band energies (14 atoms, 36 k-points, bands at 32 k-points): 23 s on 4 vCPUs (Intel Xeon).", "Together these used 8.8 vCPU-minutes."]}}